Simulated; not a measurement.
{"formula": "GdAg2", "space_group": "I4/mmm", "property": "orbital make-up of the electronic states", "method": {"name": "r²SCAN, with Löwdin's projections of the states", "program": "our DFT code", "known_error": "In our tests on 61 crystals, our DFT code and VASP agreed within 0.05 eV on a centre and 1 point on a share nine times in ten, but another choice of orbitals often changes a share by 10 to 60% of itself, and typically moves a centre by 0.1 eV, or by 0.3 for an early metal's d and 0.7 for a metal's p."}, "notes": ["Our DFT code projects the states on free atoms' orbitals, made orthogonal by Löwdin's method, and our own script averages over energy, so counts and shares are approximate.", "A shell's centre is the mean energy of the middle 80% of its filled states, over all its element's atoms, and its marks are the means around their 10% and 90% points. Its count includes its share of the bonds, so a formally empty shell has one too.", "r²SCAN puts Gd's filled 4f states about 3 eV too high, and its empty ones too low.", "Energies are from the Fermi level, and states are counted down to −12 eV, or −17 for Gd 5d. A shell may have gaps between its marks, so its centre is a mean and needn't be a level. Weight in a distant band can pull a mark far out, and the centre too.", "Densities of states are of both spins, and are converged to about 5%, except beside narrow peaks and in dips. Those at the Fermi level are averaged over about 0.1 eV, so beside a steep edge they take in its tail.", "The rest of the states lies in shells that aren't named, such as most elements' outer s, or in no orbital, as between the atoms. Most metals' empty p shells aren't projected on, so their neighbours' counts and shares take in part of that weight.", "The d shell of Gd is wide enough to take in part of the neighbours' states, so its weight in the filled states and at the Fermi level can be too high.", "These states are calculated without spin–orbit coupling, which would split Gd 4f.", "The remaining notes are on the crystal's structure and ground state.", "r²SCAN can choose the wrong magnetic order in a metal."], "structure": {"cell": {"a": 3.747, "c": 9.299}, "sites": [["Gd", "2a", 0, 0, 0], ["Ag", "4e", 0, 0, 0.328]], "relaxed_in": "r²SCAN", "starting_structure": "a measured one from the Crystallography Open Database"}, "values": {"filled_shells": {"Gd 5d": {"electrons_per_atom": 2.4, "centre_eV": -2.24, "lower_mark_eV": -5.6, "upper_mark_eV": -0.4}, "Gd 4f": {"electrons_per_atom": 7.0, "centre_eV": -5.81, "lower_mark_eV": -5.9, "upper_mark_eV": -5.5}, "Ag 4d": {"electrons_per_atom": 9.7, "centre_eV": -5.15, "lower_mark_eV": -5.9, "upper_mark_eV": -4.4}}, "states_at_the_fermi_level_per_eV_per_atom": 0.36, "mean_states_per_eV_per_atom_in_ranges_from_the_fermi_level": {"−1.5 to 0 eV": 0.4, "−0.3 to 0 eV": 0.4, "0 to 0.3 eV": 0.38, "0 to 1.5 eV": 1.83}, "shares_at_the_fermi_level_percent": {"Gd 5d": 56, "Ag 4d": 5, "Gd 4f": 3, "the rest": 36}, "states_at_the_fermi_level_per_eV_per_atom_of_its_element": {"Gd 5d": 0.61, "Gd 4f": 0.033, "Ag 4d": 0.025}}, "ground_state": {"method": "r²SCAN", "program": "our DFT code", "energy_above_hull_meV_per_atom": 0, "magnetic_order": "antiferromagnetic"}, "notes_on_the_results": {"notes": ["Within 1.5 eV of the Fermi level the density of states, per eV and atom and averaged over about 0.1 eV, is highest (8.41) at +1.35 eV. It stays above half of that from +1.23 to +1.48 eV. Within 1.5 eV of the Fermi level it is lowest (0.27) at +0.50 eV."]}, "run_times": {"this_property": ["Our DFT code, r²SCAN single point with density of states (6 atoms, 448 k-points, 2,548-point k-mesh for the density of states, spin-polarised): 27 s on 16 vCPUs (AMD EPYC)."]}}